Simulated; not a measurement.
{"formula": "MgTa2Ir3", "space_group": "P4/mmm", "property": "Bader charges", "method": {"name": "r²SCAN, with Bader's analysis of the density", "program": "our DFT code", "known_error": "In our tests on over 100 crystals, our DFT code's and VASP's mean charges of an element differed by 0.01 e in the median, and by about 0.3 e at most, in perchlorates, where our DFT code's match a calculation with all the electrons."}, "notes": ["Sites are numbered by element in the order of the structure's list, and are given only where an element's atoms differ by 0.05 e or more.", "A Bader charge is not an oxidation state: in a salt it's usually smaller, and in an alloy it also counts how the atoms share the space.", "Our own script averages the atoms' charges, and gives any maximum of the density on a bond between two like atoms of a non-metal or metalloid to those atoms.", "Electrons between the atoms, as in an electride, count as an atom's unless the density has a maximum there.", "The values leave out spin–orbit coupling."], "structure": {"cell": {"a": 2.959, "c": 10.729}, "sites": [["Mg", "1a", 0, 0, 0], ["Ta", "2g", 0, 0, 0.324], ["Ir", "1d", 0.5, 0.5, 0.5], ["Ir", "2h", 0.5, 0.5, 0.1664]], "relaxed_in": "r²SCAN", "starting_structure": "a calculated one from the Alexandria database"}, "values": {"mean_charges_e": {"Mg": 1.61, "Ta": 1.48, "Ir": -1.52}, "charges_of_unlike_sites_e": {"Ir1": -1.34, "Ir2": -1.61}, "mean_basin_volumes_Å3": {"Mg": 5.0, "Ta": 12.3, "Ir": 21.4}}, "ground_state": {"method": "r²SCAN", "program": "our DFT code", "energy_above_hull_meV_per_atom": 56, "magnetic_order": "none"}, "run_times": {"this_property": ["Our DFT code, r²SCAN single point with Bader charges (6 atoms, 972 k-points): 21 s on 4 vCPUs (AMD EPYC)."]}}